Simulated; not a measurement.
{"material": "amorphous SiO₂/largely crystalline HfO₂ with an oxide layer of 50% Lu and 50% Y", "family": "dipole layers between amorphous silica and largely crystalline hafnia", "design": {"dopant": "Lu", "codopant": "Y", "share": 50}, "added_cations_1e14_per_cm2": {"Lu": 3.63, "Y": 3.63}, "method": "Learned potentials made this structure. NEP89 quenched the two films, and PET-MAD relaxed them, and then, with every mass set to 25 u, melted the middle of the stack at 5000 K, held it at 3200 K for 4.5 ps, cooled it to 1400 K in 9 ps and then to 100 K, and relaxed it. r²SCAN at 500 eV (PAW, Γ point, dipole correction) then relaxed it for up to 12 steps, towards 0.12 eV/Å. Atoms tagged 0 stayed where the potentials put them, and those tagged 2 moved as one body. The undoped stacks' and crystalline oxides' values were calculated beforehand in the DFT code, with the same PAW files. A threshold shift is the vacuum step of a blank, which is the same stack with a layer of HfO₂, less this stack's.", "check_against_measurements": "This method missed its check: for six elements, differences between mean shifts were 0.32 V off, where 0.25 was allowed and predicting no change gives 0.44. That supports a large change's direction, and not its size. The other quantities are unchecked. No measured shift was compared for Lu. Measured with Y alone, in other stacks: −0.14 V for 0.1 nm of its oxide, and −0.22 V for 0.7 nm (Zheng et al., IEEE Transactions on Electron Devices, 2022).", "limits": "There is no silicon channel, gate metal or fixed charge, and the layer was put at the interface by hand. The potentials have no explicit long-range electrostatics. PET-MAD's energies favour large dipoles more than r²SCAN's do, so it probably exaggerates differences between layers. The slab's free faces can set its gap. The melt's height is fixed by an assumed volume for each oxide, which the added thickness mostly repeats.", "note": "This is one small glass. Its step scatters from glass to glass by 0.6 to 1.2 V, depending on the layer, so only the mean of many is a prediction. A state's shares are as the DFT code divides it among the atoms, and another division would give other shares.", "zero_of_the_shifts": "The blank only adds HfO₂ to HfO₂, which should shift nothing, yet its vacuum step lies 0.26 ± 0.05 V from that of the stack with no layer, for an unknown cause. So the zero of these shifts is unsure by about that much, and those from the blank were mostly more negative than the measured ones.", "threshold_shift_of_all_cells_V": {"mean": -0.373, "standard_error": 0.077, "cells": 128, "mean_from_the_stack_with_no_layer": -0.108}, "r2SCAN": {"vacuum_step_hafnia_less_silica_eV": -0.974, "slab_gap_eV": 3.621, "highest_filled_state_shares": {"O": 0.9, "Si": 0.01, "Hf": 0.01, "Y": 0.02, "Lu": 0.06}, "lowest_empty_state_shares": {"O": 0.39, "Si": 0.0, "Hf": 0.61, "Y": 0.0, "Lu": 0.0}, "threshold_shift_V": 0.2, "largest_force_left_eV_per_angstrom": 0.054, "dopants": {"Lu": {"effective_coordination_number": 5.29, "oxygen_bond_angstrom": 2.191, "share_of_its_oxygens_on_Si": 0.14, "share_of_its_oxygens_on_Hf": 0.67}, "Y": {"effective_coordination_number": 4.3, "oxygen_bond_angstrom": 2.209, "share_of_its_oxygens_on_Si": 0.31, "share_of_its_oxygens_on_Hf": 0.46}}, "Si_O_Si_bridges": 44, "oxygens_on_one_Si": 8, "O_O_bonds": 0}, "structure_from_the_learned_potentials": {"cell_angstrom": [10.5, 10.5, 29.0], "elements": "O O O O O O Si O O O O Si O Si O O O O O O Si Si O O O Si O O Si Si O O Si O O O Si Si O O O Si O Si O Si O O O O O Si Si Si O O Si Si O Si O Si O Si O O O Si O O O Si O O O Hf O O O Hf Hf Hf O O O Hf Hf O O O O O O O O O O O Hf O O Hf O Hf O Hf O O Hf Hf O O Hf O O Hf Hf Hf O O O O O Hf Hf Hf O O O O O O Hf O O O Hf Hf O O Hf Hf O O Y Y Lu O O Lu Y O O O Lu O O O O O O O Y Lu", "tags": "10001101011011010100010001101011110100110100101110011000110110110010001012112222121121221212222111111221211221212112211222212111121221121112221211111111111111111111", "positions_angstrom": [[10.494, 5.329, 12.376], [0.661, 9.747, 8.052], [6.392, 0.08, 5.787], [7.056, 6.276, 7.677], [0.554, 2.774, 11.723], [6.578, 4.422, 9.544], [3.548, 4.322, 8.299], [0.832, 0.503, 10.267], [1.014, 5.761, 5.429], [2.27, 8.722, 10.138], [6.356, 7.911, 13.093], [2.032, 4.522, 5.728], [3.835, 6.915, 11.453], [6.41, 9.318, 9.825], [0.21, 8.219, 5.934], [8.598, 2.09, 9.333], [8.786, 9.761, 6.777], [3.622, 5.387, 9.474], [6.623, 9.384, 8.201], [3.448, 2.837, 8.946], [7.683, 5.137, 8.608], [3.602, 8.522, 11.093], [4.848, 4.446, 7.33], [6.923, 8.059, 5.852], [3.56, 4.6, 5.076], [10.322, 6.03, 9.377], [4.901, 4.324, 11.589], [0.083, 6.417, 7.84], [1.674, 9.986, 9.321], [8.781, 2.547, 7.801], [7.234, 8.112, 10.555], [2.434, 4.621, 11.747], [9.325, 8.322, 16.773], [3.516, 9.293, 12.476], [0.452, 0.403, 5.674], [9.361, 0.343, 14.496], [10.4, 6.648, 6.23], [6.131, 1.59, 6.354], [0.594, 4.67, 9.859], [8.868, 7.372, 12.466], [1.228, 3.154, 5.279], [0.877, 4.32, 11.43], [7.602, 1.926, 6.914], [0.953, 1.858, 6.24], [0.184, 7.156, 10.476], [5.069, 4.354, 5.723], [8.745, 5.792, 9.614], [4.869, 9.043, 10.192], [7.131, 2.803, 11.471], [2.431, 1.623, 6.85], [10.278, 2.245, 7.294], [0.262, 1.153, 11.615], [7.888, 1.545, 10.672], [3.51, 1.493, 8.042], [5.62, 2.829, 5.403], [5.017, 1.381, 7.508], [7.308, 7.289, 11.995], [6.492, 4.308, 11.169], [8.871, 6.285, 5.744], [3.706, 5.363, 11.086], [9.101, 1.06, 11.651], [7.275, 6.494, 6.085], [7.104, 5.635, 11.839], [10.395, 6.983, 12.078], [2.263, 4.556, 7.34], [8.531, 4.134, 7.67], [6.902, 0.301, 10.383], [10.399, 9.663, 6.606], [6.222, 5.468, 5.33], [3.064, 0.186, 8.851], [0.93, 0.558, 12.939], [7.186, 9.444, 6.666], [8.047, 9.234, 17.1], [4.023, 10.298, 23.912], [2.577, 1.606, 18.153], [9.224, 8.135, 19.889], [9.259, 2.651, 21.91], [7.519, 7.858, 23.866], [7.525, 10.301, 23.914], [5.77, 3.899, 23.494], [5.551, 2.693, 19.843], [7.522, 1.24, 22.389], [5.648, 0.682, 13.488], [7.486, 1.796, 20.123], [4.021, 2.605, 23.861], [0.803, 0.323, 18.116], [4.025, 6.485, 22.388], [9.272, 0.121, 22.1], [9.438, 7.586, 15.352], [4.02, 5.048, 23.92], [0.31, 9.262, 19.534], [2.265, 2.645, 21.909], [0.526, 5.045, 23.924], [9.267, 7.899, 21.908], [5.774, 0.122, 22.097], [6.179, 4.19, 18.607], [8.982, 4.367, 18.852], [5.535, 9.662, 18.477], [2.345, 2.817, 19.82], [5.829, 6.83, 18.204], [3.99, 4.06, 19.988], [5.775, 9.15, 23.486], [5.768, 2.648, 21.906], [2.558, 3.006, 16.448], [7.52, 5.05, 23.924], [9.435, 2.619, 19.784], [2.136, 4.113, 18.186], [0.516, 2.603, 23.864], [9.269, 3.9, 23.498], [5.912, 8.13, 19.701], [5.774, 5.369, 22.104], [2.589, 9.597, 18.447], [7.522, 6.488, 22.394], [4.009, 7.257, 20.131], [0.172, 4.802, 16.556], [2.276, 9.147, 23.487], [0.526, 6.482, 22.391], [7.392, 0.389, 18.068], [2.08, 6.675, 18.271], [2.281, 7.894, 21.902], [7.515, 2.607, 23.867], [4.029, 7.856, 23.86], [9.274, 5.373, 22.112], [2.08, 8.05, 19.674], [4.022, 1.236, 22.386], [0.485, 5.29, 18.454], [0.417, 6.743, 20.243], [7.677, 9.364, 19.802], [0.573, 3.905, 20.023], [0.531, 7.853, 23.858], [3.987, 1.479, 20.355], [2.274, 5.367, 22.101], [9.273, 9.152, 23.492], [0.664, 1.402, 20.14], [7.562, 6.738, 20.196], [0.524, 10.294, 23.917], [7.493, 5.618, 18.226], [4.093, 0.146, 17.42], [4.11, 4.37, 16.607], [2.27, 0.119, 22.098], [0.521, 1.235, 22.391], [2.272, 3.899, 23.494], [0.96, 1.437, 16.359], [5.775, 7.898, 21.902], [7.587, 1.588, 14.185], [4.289, 2.356, 13.731], [3.993, 5.518, 18.385], [9.108, 3.254, 14.269], [2.212, 3.078, 14.487], [0.266, 2.045, 14.47], [9.228, 5.244, 15.057], [7.512, 5.049, 16.364], [7.28, 1.433, 16.358], [9.293, 7.119, 17.997], [4.988, 9.288, 13.927], [0.174, 9.273, 16.808], [4.104, 1.794, 15.959], [4.145, 9.555, 15.838], [9.349, 1.139, 18.352], [6.016, 3.247, 14.384], [5.565, 1.618, 18.155], [0.86, 7.807, 13.001], [0.28, 9.309, 14.422], [5.964, 3.245, 16.485]]}, "structure_after_r2SCAN": {"cell_angstrom": [10.5, 10.5, 29.0], "elements": "O O O O O O Si O O O O Si O Si O O O O O O Si Si O O O Si O O Si Si O O Si O O O Si Si O O O Si O Si O Si O O O O O Si Si Si O O Si Si O Si O Si O Si O O O Si O O O Si O O O Hf O O O Hf Hf Hf O O O Hf Hf O O O O O O O O O O O Hf O O Hf O Hf O Hf O O Hf Hf O O Hf O O Hf Hf Hf O O O O O Hf Hf Hf O O O O O O Hf O O O Hf Hf O O Hf Hf O O Y Y Lu O O Lu Y O O O Lu O O O O O O O Y Lu", "tags": "10001101011011010100010001101011110100110100101110011000110110110010001012112222121121221212222111111221211221212112211222212111121221121112221211111111111111111111", "positions_angstrom": [[10.618, 5.505, 12.361], [0.661, 9.747, 8.052], [6.392, 0.08, 5.787], [7.056, 6.276, 7.677], [0.449, 2.908, 11.671], [6.576, 4.423, 9.54], [3.548, 4.322, 8.299], [0.839, 0.592, 10.221], [1.014, 5.761, 5.429], [2.259, 8.768, 10.18], [6.354, 7.989, 13.066], [2.032, 4.522, 5.728], [3.807, 6.94, 11.456], [6.418, 9.328, 9.825], [0.21, 8.219, 5.934], [8.595, 2.087, 9.325], [8.786, 9.761, 6.777], [3.646, 5.411, 9.453], [6.623, 9.384, 8.201], [3.448, 2.837, 8.946], [7.683, 5.137, 8.608], [3.612, 8.556, 11.109], [4.848, 4.446, 7.33], [6.923, 8.059, 5.852], [3.56, 4.6, 5.076], [10.295, 6.106, 9.38], [4.907, 4.335, 11.56], [0.083, 6.417, 7.84], [1.667, 10.012, 9.327], [8.781, 2.547, 7.801], [7.272, 8.136, 10.546], [2.478, 4.597, 11.705], [9.343, 8.803, 16.67], [3.575, 9.358, 12.477], [0.452, 0.403, 5.674], [9.462, 0.677, 14.417], [10.4, 6.648, 6.23], [6.131, 1.59, 6.354], [0.641, 4.802, 9.856], [8.844, 7.326, 12.52], [1.228, 3.154, 5.279], [0.903, 4.429, 11.415], [7.602, 1.926, 6.914], [0.953, 1.858, 6.24], [0.079, 7.305, 10.424], [5.069, 4.354, 5.723], [8.737, 5.79, 9.621], [4.877, 9.032, 10.175], [7.162, 2.828, 11.465], [2.431, 1.623, 6.85], [10.278, 2.245, 7.294], [0.279, 1.264, 11.569], [7.892, 1.55, 10.668], [3.51, 1.493, 8.042], [5.62, 2.829, 5.403], [5.017, 1.381, 7.508], [7.296, 7.321, 11.988], [6.503, 4.327, 11.166], [8.871, 6.285, 5.744], [3.724, 5.392, 11.066], [9.128, 1.076, 11.62], [7.275, 6.494, 6.085], [7.068, 5.68, 11.818], [10.39, 7.137, 12.04], [2.263, 4.556, 7.34], [8.531, 4.134, 7.67], [6.893, 0.314, 10.387], [10.399, 9.663, 6.606], [6.222, 5.468, 5.33], [3.064, 0.186, 8.851], [1.045, 0.769, 12.877], [7.186, 9.444, 6.666], [8.086, 9.722, 17.039], [4.056, 10.862, 23.777], [2.636, 2.066, 18.036], [9.255, 8.653, 19.759], [9.292, 3.215, 21.776], [7.552, 8.422, 23.732], [7.558, 10.864, 23.78], [5.804, 4.463, 23.36], [5.582, 3.218, 19.703], [7.555, 1.804, 22.255], [5.717, 0.868, 13.474], [7.518, 2.322, 20.002], [4.054, 3.169, 23.727], [0.834, 0.812, 18.02], [4.059, 7.049, 22.254], [9.305, 0.685, 21.966], [9.413, 8.054, 15.254], [4.053, 5.612, 23.785], [0.348, 9.772, 19.439], [2.298, 3.209, 21.774], [0.559, 5.608, 23.79], [9.3, 8.463, 21.774], [5.807, 0.686, 21.962], [6.224, 4.698, 18.463], [9.002, 4.87, 18.714], [5.584, 10.143, 18.363], [2.372, 3.337, 19.667], [5.871, 7.33, 18.038], [4.004, 4.582, 19.798], [5.808, 9.714, 23.352], [5.801, 3.212, 21.772], [2.631, 3.408, 16.312], [7.554, 5.613, 23.789], [9.472, 3.144, 19.655], [2.121, 4.58, 17.973], [0.549, 3.166, 23.73], [9.302, 4.463, 23.364], [5.953, 8.601, 19.566], [5.807, 5.933, 21.97], [2.62, 10.075, 18.333], [7.555, 7.052, 22.26], [4.048, 7.752, 20.0], [0.104, 5.417, 16.403], [2.309, 9.711, 23.352], [0.559, 7.046, 22.257], [7.429, 0.885, 18.018], [2.113, 7.166, 18.135], [2.314, 8.458, 21.768], [7.548, 3.17, 23.732], [4.062, 8.419, 23.725], [9.307, 5.936, 21.977], [2.112, 8.536, 19.544], [4.055, 1.8, 22.252], [0.504, 5.801, 18.288], [0.449, 7.264, 20.113], [7.705, 9.877, 19.719], [0.608, 4.43, 19.875], [0.564, 8.417, 23.724], [4.015, 2.021, 20.227], [2.307, 5.931, 21.967], [9.306, 9.715, 23.357], [0.71, 1.932, 20.013], [7.588, 7.248, 20.054], [0.557, 10.858, 23.783], [7.532, 6.112, 18.047], [4.133, 0.584, 17.317], [4.17, 4.789, 16.446], [2.303, 0.683, 21.964], [0.554, 1.798, 22.257], [2.305, 4.462, 23.36], [0.963, 1.936, 16.284], [5.808, 8.461, 21.768], [7.647, 1.873, 14.132], [4.345, 2.569, 13.627], [4.027, 6.007, 18.184], [9.143, 3.6, 14.2], [2.285, 3.382, 14.349], [0.315, 2.389, 14.343], [9.196, 5.667, 14.849], [7.505, 5.494, 16.194], [7.339, 1.872, 16.277], [9.321, 7.61, 17.89], [5.061, 9.465, 13.925], [0.214, 9.721, 16.718], [4.169, 2.171, 15.852], [4.144, 9.904, 15.785], [9.386, 1.627, 18.268], [6.065, 3.528, 14.218], [5.606, 2.105, 18.049], [0.8, 8.064, 12.911], [0.375, 9.611, 14.353], [6.036, 3.695, 16.33]]}, "run_times": ["melt and quench of 2 cells with the learned potential PET-MAD, 64 runs (164 atoms): 2,047 to 5,212 s each on 4 vCPUs (AMD EPYC, Intel Xeon).", "r²SCAN relaxation, 128 runs (164 atoms): 135 to 1,045 s each on 16 vCPUs (AMD EPYC, Intel Xeon).", "HSE06 single point, 4 runs (164 atoms): 810 to 1,024 s each on 16 vCPUs (Intel Xeon)."]}